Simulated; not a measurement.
{"material": "amorphous In₆₅Zn₃₅ oxide", "family": "amorphous oxide semiconductors", "design": {"base": "Zn", "second": "In", "second_percent": 65, "third": null, "third_percent": 0, "fourth": null, "fourth_percent": 0}, "nominal_atomic_percent": {"In": 27.96, "O": 56.99, "Zn": 15.05}, "method": "One cell of this glass, which learned potentials quenched from the melt and DFT then relaxed. One cell's values scatter about the glass's. Springs kept the hot anions from pairing. So fast a quench leaves more disorder than a real glass has, and the composition may really crystallise or unmix. VASP then calculated the cells in r²SCAN+rVV10 at one k-point, without spin. A cell counts as relaxed if no force is over 0.15 eV/Å. A learned potential proposes how the ions follow a strain or a field, and directions in which it slides are pinned. That can leave one cell's modulus a fifth too high. The moduli are Voigt's averages, an upper bound. Neighbours are counted within 1.32 times the cation's usual distance to its three nearest anions, and their means are over the cations. The mean bond length averages each kind of bond's median. The formation energy is from the elements' crystals and molecules, whose runs had their own cutoff and k-meshes, with no correction. The electrons' responses are plain r²SCAN's. The spectrum is of independent electrons on a finer mesh, with the empty bands raised by HSE06's shift. Tauc's line is fitted where α is 30,000 to 200,000 per cm, and no gap is given where it ends well below the cells' lowest transitions. The index is at 633 nm, from ε∞ in a finite field, with that spectrum's dispersion.", "check_against_measurements": {"summary": "Against measurements on dense films and bulk glasses of oxides and oxynitrides, this method's mean error, and its root-mean-square error in a change, were: density 1% low and 5% (45 cases); Young's modulus 18% low and 21% (29 cases); index 1% high and 3% (34 cases); dielectric constant κ 3% low and 37% (76 cases); Tauc gap 13% low and 23% (31 cases, and 1 with no value). Over amorphous materials of all sorts, they were 1% high and 2% for 50 bond lengths, and 1% high and 13% for 53 coordination numbers. No formation energy or thermal conductivity was compared.", "properties": {"density": {"bar": "met", "least_change_taken_as_resolved": "12%"}, "Young's modulus": {"bar": "missed, with an error in a change of 21% (23% among films), against a bar of 11% and 64% for predicting no change", "least_change_taken_as_resolved": "26%"}, "refractive index": {"bar": "missed, with an error in a change of 4.1% among films, against a bar of 3.5% and 19% for predicting no change", "least_change_taken_as_resolved": "7%"}, "dielectric constant κ": {"bar": "missed, with an error in a change of 37% (45% among films), against a bar of 15% and 90% for predicting no change", "least_change_taken_as_resolved": "57%"}, "mean bond length": {"bar": "missed, with an error in a change of 2.7% among films, against a bar of 2% and 22% for predicting no change", "least_change_taken_as_resolved": "4%"}, "mean coordination number": {"bar": "missed, with an error in a change of 13% (15% among films), against a bar of 10% and 69% for predicting no change", "least_change_taken_as_resolved": "17%"}}}, "atoms_in_the_cell": {"In": 28, "O": 57, "Zn": 15}, "density_g_per_cm3": 6.697, "youngs_modulus_gpa": 104.997, "mean_coordination": 5.279, "mean_bond_length_angstrom": 2.118, "formation_energy_ev_per_atom": -1.723, "bulk_modulus_gpa": 116.585, "shear_modulus_gpa": 38.891, "failures": [], "structure_from_the_learned_potential": {"cubic_cell_side_angstrom": 10.836, "positions_angstrom": {"In": [[3.194, 7.336, 5.194], [2.132, 9.286, 9.902], [7.062, 10.104, 10.395], [9.926, 9.981, 7.779], [8.945, 4.933, 5.993], [10.055, 3.445, 8.703], [4.227, 0.205, 4.578], [7.378, 10.141, 5.472], [10.073, 0.436, 0.33], [8.189, 10.375, 2.679], [0.794, 5.586, 3.005], [9.295, 2.625, 3.115], [4.573, 4.165, 6.622], [4.866, 9.981, 7.543], [4.604, 7.427, 10.043], [1.789, 1.406, 8.698], [1.267, 3.184, 0.626], [1.1, 3.596, 5.955], [6.289, 5.034, 3.133], [1.275, 0.421, 3.344], [4.595, 1.746, 9.227], [10.013, 8.225, 0.029], [4.043, 0.705, 1.281], [5.124, 8.718, 2.486], [6.228, 6.93, 5.888], [10.563, 8.416, 5.021], [9.364, 5.155, 0.573], [3.426, 3.116, 3.458]], "O": [[6.184, 0.367, 8.797], [10.197, 6.337, 4.398], [4.019, 5.459, 9.759], [7.36, 3.215, 2.606], [0.482, 4.633, 9.939], [10.248, 0.886, 2.417], [2.135, 5.014, 1.294], [3.05, 0.359, 10.289], [10.706, 6.696, 1.369], [5.135, 7.165, 4.013], [8.616, 8.826, 4.216], [8.172, 1.068, 4.217], [2.001, 4.399, 4.292], [6.491, 8.772, 6.779], [5.4, 9.99, 0.815], [2.815, 2.982, 9.916], [8.476, 0.394, 6.946], [4.376, 6.232, 6.538], [9.148, 9.941, 9.711], [2.437, 1.478, 4.731], [8.767, 6.69, 10.086], [9.507, 8.023, 7.187], [0.049, 10.465, 5.823], [4.842, 1.572, 3.084], [2.269, 1.913, 1.977], [2.797, 7.815, 0.545], [8.256, 8.869, 1.227], [5.711, 3.193, 8.067], [5.282, 2.374, 0.267], [9.998, 3.188, 4.994], [8.011, 0.805, 0.844], [3.541, 0.89, 7.617], [0.648, 9.304, 3.387], [2.662, 3.896, 7.261], [0.33, 2.178, 7.349], [10.457, 3.911, 1.929], [1.395, 7.814, 6.239], [8.244, 3.737, 10.239], [4.551, 4.476, 2.171], [5.337, 7.04, 1.2], [6.221, 10.019, 3.662], [1.088, 10.267, 8.331], [0.62, 9.702, 0.571], [8.405, 3.239, 7.381], [6.584, 8.128, 9.648], [7.524, 5.769, 4.686], [5.848, 0.799, 5.906], [0.772, 7.568, 9.439], [7.393, 5.842, 7.407], [5.279, 3.688, 4.742], [0.117, 1.938, 10.103], [3.608, 9.438, 5.784], [3.333, 10.02, 2.761], [7.859, 5.961, 1.942], [10.688, 5.046, 7.159], [2.4, 7.034, 3.28], [3.726, 8.664, 8.667]], "Zn": [[3.625, 6.223, 1.973], [4.287, 4.094, 0.258], [7.007, 1.676, 7.389], [1.847, 9.856, 6.546], [8.621, 6.996, 3.388], [1.413, 6.349, 0.017], [2.408, 4.683, 8.974], [1.871, 8.634, 2.108], [7.159, 2.578, 0.713], [6.426, 2.077, 4.134], [7.218, 4.331, 8.635], [7.237, 7.243, 0.56], [7.973, 7.451, 8.377], [9.821, 1.414, 5.941], [0.313, 6.902, 7.682]]}}, "structure_relaxed_by_dft": {"cubic_cell_side_angstrom": 10.819, "positions_angstrom": {"In": [[3.182, 7.319, 5.185], [2.129, 9.273, 9.89], [7.05, 10.088, 10.382], [9.914, 9.966, 7.762], [8.948, 4.939, 5.969], [10.033, 3.445, 8.679], [4.21, 0.212, 4.586], [7.367, 10.119, 5.47], [10.06, 0.437, 0.328], [8.188, 10.359, 2.678], [0.79, 5.579, 3.002], [9.277, 2.627, 3.104], [4.571, 4.155, 6.619], [4.868, 9.965, 7.53], [4.597, 7.412, 10.03], [1.777, 1.405, 8.678], [1.263, 3.175, 0.626], [1.115, 3.548, 5.927], [6.286, 5.033, 3.118], [1.257, 0.429, 3.364], [4.581, 1.743, 9.217], [9.997, 8.211, 0.023], [4.032, 0.706, 1.288], [5.119, 8.705, 2.484], [6.22, 6.911, 5.872], [10.551, 8.401, 5.02], [9.358, 5.145, 0.559], [3.428, 3.124, 3.454]], "O": [[6.172, 0.37, 8.796], [10.18, 6.32, 4.395], [4.017, 5.45, 9.727], [7.346, 3.213, 2.598], [0.472, 4.637, 9.928], [10.228, 0.887, 2.413], [2.139, 4.995, 1.297], [3.04, 0.356, 10.282], [10.697, 6.69, 1.366], [5.125, 7.147, 3.997], [8.609, 8.812, 4.213], [8.167, 1.074, 4.226], [2.012, 4.411, 4.289], [6.49, 8.743, 6.777], [5.391, 9.977, 0.819], [2.802, 2.973, 9.897], [8.458, 0.385, 6.944], [4.367, 6.217, 6.523], [9.133, 9.923, 9.693], [2.416, 1.511, 4.745], [8.753, 6.68, 10.061], [9.498, 8.007, 7.161], [0.061, 10.458, 5.805], [4.829, 1.568, 3.092], [2.253, 1.907, 1.986], [2.805, 7.803, 0.546], [8.247, 8.848, 1.228], [5.697, 3.186, 8.07], [5.264, 2.369, 0.275], [9.997, 3.191, 4.975], [8.0, 0.804, 0.843], [3.527, 0.88, 7.597], [0.633, 9.299, 3.383], [2.656, 3.878, 7.244], [0.319, 2.168, 7.337], [10.442, 3.904, 1.923], [1.396, 7.8, 6.236], [8.233, 3.728, 10.214], [4.547, 4.469, 2.172], [5.335, 7.019, 1.199], [6.225, 10.003, 3.651], [1.081, 10.253, 8.327], [0.619, 9.687, 0.573], [8.385, 3.236, 7.349], [6.564, 8.123, 9.628], [7.517, 5.759, 4.669], [5.825, 0.773, 5.92], [0.773, 7.558, 9.429], [7.385, 5.838, 7.386], [5.288, 3.686, 4.739], [0.105, 1.94, 10.081], [3.607, 9.414, 5.773], [3.325, 10.005, 2.771], [7.859, 5.941, 1.928], [10.681, 5.025, 7.15], [2.386, 7.027, 3.275], [3.722, 8.656, 8.658]], "Zn": [[3.62, 6.219, 1.976], [4.266, 4.092, 0.261], [7.002, 1.683, 7.387], [1.858, 9.844, 6.55], [8.61, 6.996, 3.368], [1.425, 6.335, 0.019], [2.396, 4.681, 8.947], [1.857, 8.626, 2.103], [7.139, 2.576, 0.708], [6.423, 2.08, 4.13], [7.201, 4.334, 8.617], [7.223, 7.222, 0.548], [7.949, 7.461, 8.35], [9.787, 1.413, 5.921], [0.32, 6.875, 7.675]]}}, "run_times": ["melt and quench on the learned potential PET-MAD-S 1.6 (with VASP's single points, to correct its pressure), 6 runs (100 atoms): 2,200 to 4,338 s each on 16 vCPUs (AMD EPYC, Intel Xeon).", "r²SCAN+rVV10 relaxation in VASP, 6 runs (100 atoms): 982 to 3,265 s each on 16 vCPUs (AMD EPYC).", "r²SCAN response to a field in VASP, 4 runs (100 atoms): 1,736 to 3,561 s each on 16 vCPUs (AMD EPYC, Intel Xeon).", "r²SCAN+rVV10 force constants in VASP, 4 runs (100 atoms): 1,968 to 4,486 s each on 16 vCPUs (AMD EPYC, Intel Xeon).", "r²SCAN+rVV10 elastic constants in VASP, 6 runs (100 atoms): 2,785 to 10,595 s each on 16 vCPUs (AMD EPYC).", "HSE06 levels in VASP, 4 runs (100 atoms): 275 to 428 s each on 16 vCPUs (AMD EPYC, Intel Xeon).", "r²SCAN optical spectrum in VASP, 4 runs (100 atoms): 1,401 to 2,256 s each on 16 vCPUs (AMD EPYC)."]}